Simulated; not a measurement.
{"fragment": "SiI3", "formula": "SiI3", "face": "NiSi(111)", "about": "Part of a network of reactions for the thermal atomic layer deposition of NiSi on itself. The slab was cut from the crystal at rev-vdW-DF2's lattice (a = 5.156, b = 3.364, c = 5.600 Å), and is 8.2 Å thick, with its lowest 57% of atoms held and Ni and Si outermost. In rev-vdW-DF2 it had the lowest surface energy, by only 1 to 3%, of 39 endings of 9 low-index faces that aren't polar, each in its smallest cell, at chemical potentials midway between those of the film's equilibria with its two neighbouring solids. In rev-vdW-DF2's tests of this slab with Cl, CO and an adatom, a finer k-mesh than the energies' moved an energy of adsorption by up to 0.01 eV (0.8%), a wider cell (where the site was the same) by 0.009 eV (0.7%), and more held layers by 0.03 eV (2.3%), where the percentages are of those energies' mean size.", "method": "Plane-wave PAW DFT. rev-vdW-DF2 made the structures and vibrations, from starts that learned potentials proposed, and r²SCAN+rVV10, optB88-vdW and RPBE are single points on those structures. optB88-vdW is close kin to rev-vdW-DF2, so their agreement shows little, and RPBE has no dispersion, so it binds large fragments too weakly. A star marks what is adsorbed. Each fragment is alone in its cell on a clean face, where a film that grows is crowded and rough. Energies are electronic, with no zero-point energy unless they say so. The slab is Ni42Si48, with its lowest 51 atoms held, in a cell of 1.16 nm² by 25 Å, with a dipole correction. Its k-mesh is 2×2 shifted for structures and 3×3 shifted for energies, which are extrapolated from a Gaussian smearing of 0.2 eV. Each energy had a search for lower electronic states. rev-vdW-DF2's also tested for a magnet, and the other methods have spin only where it found one. Free molecules and solids were relaxed in rev-vdW-DF2 too, in cells and meshes of their own, and each method has one cutoff for them and the slab. Atoms count as bonded within 1.22 times the sum of their covalent radii plus 0.1 Å, and hollows of different stacking aren't told apart. Wavenumbers are with the slab held still, so by the reduced mass the stretch of a bond to one of its atoms is too low, by up to about half where that atom is much the lighter.", "search": "The learned potential PET-MAD relaxed 112 starts, which were made by docking it at random sites. It then tried 64 changes to the lowest. Another learned potential relaxed 144 more starts. DFT relaxed 5 of the proposed structures.", "known_errors": ["Against 9 binding energies of H, O and small molecules on Ru, Rh and Ir, derived from measurements, the mean absolute error was 0.33 eV (29% of the mean size) in rev-vdW-DF2, 0.49 (43%) in r²SCAN+rVV10, 0.33 (29%) in optB88-vdW and 0.29 (25%) in RPBE. In rev-vdW-DF2, all of them were too strong. RPBE's error is mostly that of NH₃ and two alkanes, which it binds too weakly or not at all. In rev-vdW-DF2, 7 differences between them of over 0.2 eV (0.61 on average) were 25% off, and 100% had the right sign. So rev-vdW-DF2 missed our pass mark (0.2 eV and 25%, with differences under 50% off and 85% right in sign). Trends between faces are barely tested. No measured case had a halogen, a precursor or a large ligand, or was on Mo or a compound.", "A random 75 early fragments were searched again, about three times as hard and from another seed. In rev-vdW-DF2 that found a state over 0.1 eV lower (3% of a mean formation energy) in 6 of them, by at most 0.8 eV. The larger ones among them had had about 50 to 65 starts on PET-MAD, where later ones have 112."], "first_starts_that_became_something_else_on_PET-MAD": {"SiI2* + I*": 33, "SiI* + 2 I*": 16, "3 I* + Si*": 3}, "formation_energy_eV": {"reaction": "3 HI(g) + SiH4(g) → SiI3* + 3.5 H2(g)", "rev-vdW-DF2": -3.73, "r²SCAN+rVV10": -3.86, "optB88-vdW": -3.8, "RPBE": -2.32, "range": "1.54 eV, 45% of their mean size (0.13 eV without RPBE)", "signs": "agree"}, "in_rev-vdW-DF2": {"bonded": "Si to 1 Ni; I to 1 Si", "bonds_to_the_slab_Å": {"Si2–Ni(s)": [2.2], "I3–Si(s)": [2.68]}, "own_bonds_Å": {"I1–Si2": 2.49, "Si2–I3": 2.79, "Si2–I4": 2.52}, "bader_charge_e": -0.15, "bader_charges_e": {"I1": -0.42, "Si2": 1.02, "I3": -0.34, "I4": -0.41}, "work_function_eV": {"clean": 4.92, "with_it": 4.9}, "d_band_centre_of_the_bonded_atoms_when_clean_eV": -2.02, "largest_move_of_a_slab_atom_Å": 0.11, "poses_and_their_eV_above_it_on_the_structures_mesh": [["Si to 1 Ni; I to 1 Si", 0.0], ["I to 1 Si (×2); Si to 1 Si", 0.04], ["Si to 1 Ni; I to 1 Si", 0.19]], "structure_Å": "I1 0.00 0.00 3.53; Si2 1.07 1.66 2.01; I3 -0.33 4.01 2.55; I4 3.33 2.20 3.00; Ni(s) 0.96 1.56 -0.18; Si(s) 0.36 3.84 -0.03"}, "run_times": ["a search for a fragment's poses with the learned potential PET-MAD (94 atoms): 1,070 s on 16 vCPUs (Intel Xeon).", "relaxations with a learned potential, and not DFT (94 atoms): 18 s on one shared H100.", "rev-vdW-DF2 relaxation of a slab, 6 runs (90 to 94 atoms): 40 to 240 s each on 16 vCPUs (AMD EPYC, Intel Xeon).", "rev-vdW-DF2 single point on a slab, with a search for lower electronic states, 4 runs (90 to 94 atoms): 27 to 690 s each on 16 vCPUs (AMD EPYC, Intel Xeon).", "r²SCAN+rVV10 single point on a slab, with a search for lower electronic states, 2 runs (90 to 94 atoms): 126 to 225 s each on 16 vCPUs (AMD EPYC).", "optB88-vdW single point on a slab, with a search for lower electronic states, 2 runs (90 to 94 atoms): 44 s each on 16 vCPUs (AMD EPYC).", "RPBE single point on a slab, with a search for lower electronic states, 2 runs (90 to 94 atoms): 29 to 75 s each on 16 vCPUs (AMD EPYC, Intel Xeon).", "rev-vdW-DF2 force constants of an adsorbate by finite differences in the DFT code (94 atoms): 619 s on 16 vCPUs (AMD EPYC)."]}